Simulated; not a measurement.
{"formula": "Ba2NdNbO6", "space_group": "Fm-3m", "property": "Seebeck coefficient against doping and temperature", "of": {"carriers": "electrons"}, "method": {"name": "Boltzmann equation at a constant relaxation time, on HSE06's bands without spin–orbit coupling, as our own script fitted them to its levels and r²SCAN's", "program": "Our DFT code and BoltzTraP2 26.3.1", "known_error": "In our only tests with gaps over 1 eV in r²SCAN, on three oxides and TiCoSb, whose gaps reach 2.2 eV, it fell short of all 14 measured coefficients, typically by a third. Those tests were with spin–orbit coupling."}, "notes": ["BoltzTraP2 interpolated the bands from 147 k-points that symmetry leaves distinct, and misses further points near the edges by about 2 meV.", "Each mass is that of one parabolic band with as many electrons and the same conductivity or Seebeck coefficient.", "While one sign of carrier conducts, the coefficient depends on how the relaxation time changes with energy, and not on its length. The second set of values has scattering in proportion to the density of states, which in doped crystals missed measurements by more, nearly always falling short, and sometimes had the wrong sign.", "The highest power factor is sought among the dopings of 10¹⁷ to 10²¹ per cm³ that give the coefficient the carriers' own sign, and leave the Fermi level within 0.5 eV of the gap.", "Doping only moves the Fermi level in the static crystal's bands, which is crude at 10²¹ per cm³. Phonon drag and polarons are left out, and whether the crystal can be so doped or so heated isn't calculated.", "The remaining notes are on the crystal's structure and ground state.", "A real form can lie above another if it is made at high pressure or temperature. DFT can also misrank two forms, as r²SCAN puts rutile above anatase, and hcp Co above bcc.", "Nd is calculated as trivalent, with its 4f electrons held in the core, so their moment and levels are left out. Its PAW file is pslibrary's, regenerated with an added f projector that was set by agreement with VASP.", "The gap in r²SCAN is usually too narrow, but the 4f levels that are left out, above all Pr's and Tb's, can really lie inside a wide gap, and make the real one narrower still."], "caution": "The crystal's structure or ground state is in some doubt; see the notes after the results.", "values": {"net_doping_per_cm3": [1e+18, 1e+19, 1e+20, 1e+21], "seebeck_coefficient_microvolt_per_K": {"300 K": [-663, -465, -267, -82], "600 K": [-725, -527, -329, -134], "900 K": [-760, -562, -364, -167]}, "seebeck_coefficient_with_scattering_by_density_of_states_microvolt_per_K": {"300 K": [-643, -446, -253, -78], "600 K": [-715, -517, -320, -127], "900 K": [-751, -552, -354, -158]}, "conductivity_over_relaxation_time_1e18_per_ohm_m_s": {"300 K": [0.043, 0.43, 4.3, 41], "600 K": [0.042, 0.42, 4.1, 40], "900 K": [0.04, 0.4, 4.0, 39]}, "fermi_level_above_the_conduction_band_bottom_eV": {"300 K": [-0.14, -0.08, -0.02, 0.09], "600 K": [-0.32, -0.2, -0.08, 0.08], "900 K": [-0.52, -0.34, -0.16, 0.05]}, "conductivity_mass_in_electron_masses": {"300 K": [0.65, 0.65, 0.66, 0.68], "600 K": [0.68, 0.68, 0.68, 0.7], "900 K": [0.7, 0.7, 0.7, 0.72]}, "seebeck_mass_in_electron_masses": {"300 K": [3.7, 3.7, 3.6, 2.9], "600 K": [3.0, 3.0, 3.0, 2.6], "900 K": [2.6, 2.6, 2.6, 2.4]}, "highest_power_factor_over_relaxation_time_1e10_W_per_m_K2_s": {"300 K": 39, "600 K": 76, "900 K": 110}, "doping_at_that_power_factor_per_cm3": {"300 K": 3e+20, "600 K": 7e+20, "900 K": 1e+21}, "seebeck_coefficient_at_that_power_factor_microvolt_per_K": {"300 K": -167, "600 K": -169, "900 K": -171}, "gap_of_these_bands_eV": 4.45}, "structure": {"cell": {"a": 8.631}, "sites": [["Ba", "8c", 0.25, 0.25, 0.25], ["Nd", "4a", 0, 0, 0], ["Nb", "4b", 0.5, 0.5, 0.5], ["O", "24e", 0.2691, 0, 0]], "relaxed_in": "r²SCAN", "starting_structure": "a calculated one from the Materials Project"}, "ground_state": {"method": "r²SCAN", "program": "our DFT code", "energy_above_hull_meV_per_atom": 17, "magnetic_order_without_4f_moments": "none"}, "notes_on_the_results": {"notes": ["The bands are r²SCAN's, corrected by a fit to HSE06's own levels at 52 k-points. Near the edges the fit misses a point that is left out of it by about 3 meV, on average.", "The bands have a gap of 4.45 eV, against a gap of 3.50 eV in r²SCAN. The 4f electrons of Nd are held in the core. That leaves out their moments, which would scatter the carriers, and their levels, which may lie in the gap and trap them.", "Within 0.3 eV of their bottom, the conduction bands have minima at Γ (one valley, shared by 3 bands).", "These bands leave out spin–orbit coupling, which our DFT code can't give with the PAW files that we made to hold 4f in the core. It would change the coefficient wherever it splits or moves a band's edge, and may well split the electrons', which several bands share. In VASP's r²SCAN, the bands have a gap of 3.46 eV with it, and a gap of 3.49 eV without.", "The remaining notes are on the crystal's structure and ground state.", "The crystal lies 17 meV per atom above another structure of this formula, a measured one (COD 1528499) in space group C2/m."]}, "run_times": {"this_property": ["Our DFT code, r²SCAN single point with band energies, 4 runs (10 atoms, 4×4×4 k-mesh): from 6 s (bands at 92 k-points) to 17 s (bands at 62 k-points) on 4 vCPUs, summing to 40 s.", "Gaussian-process model of a hybrid's correction to the bands, 3 runs: 1 to 2 s each on 4 vCPUs (AMD EPYC), summing to 5 s.", "Our DFT code, HSE06 single point with band energies, 2 runs (10 atoms, 3×3×3 k-mesh, light settings): 98 s (bands at 20 k-points) and 2.8 min (bands at 28 k-points) on 16 vCPUs (Intel Xeon).", "BoltzTraP2, band interpolation and Boltzmann transport (10 atoms, 12 bands, 147 irreducible k-points): 7 s on 4 vCPUs (AMD EPYC).", "BoltzTraP2, band interpolation and search for valleys (10 atoms, 12 bands, 147 irreducible k-points): 4 s on 4 vCPUs (AMD EPYC).", "Together these used 74 vCPU-minutes."]}}